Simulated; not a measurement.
{"formula": "RbH3P2O6", "space_group": "P-1", "property": "lattice thermal conductivity", "of": {"temperature_K": 300}, "method": {"name": "the phonons' Boltzmann equation with three-phonon, four-phonon and isotope scattering, and wave-like tunnelling between branches, on forces from r²SCAN", "program": "The DFT code, phono3py 4.13 and FourPhonon 1.3, with our own scripts for the force constants", "known_error": "In our test of r²SCAN near 300 K on 7 crystals with such strongly damped phonons, it was typically a factor of 1.4 from the measured value, and mostly too low. None of those was a metal or a magnet, or held hydrogen."}, "notes": ["The crystal is taken as perfectly ordered, and any mixing of its elements on one kind of site, as in a solid solution, would usually lower the conductivity, and greatly if their masses differ widely.", "The conductivity is a mean over directions, for the perfect lattice as it is at 0 K, whether or not that survives to this temperature.", "The force constants were fitted to the forces in 142 randomly displaced supercells, with Born charges found by perturbation theory with r²SCAN.", "The strongest bonds set the cubic forces' share, which says little of a loosely held atom.", "The carriers' medians are weighted by the heat that each mode carries, and that of the free path needn't be the product of the other two. These medians follow whichever modes still carry the heat, so more scattering can raise them.", "The carriers' speed along a direction is only its part that way, and the figures that name no direction are of the mean.", "Branches are counted from the lowest at each wavevector.", "The phonons' mesh has 245 wavevectors, and a listed mode's share of the heat is that of all its equivalent wavevectors together. The modes nearest Γ also stand for the longer waves that the mesh misses, so their shares, and those of the lowest frequencies, depend on the mesh. The four-phonon rates are sampled at random, so the lifetime and share of a mode that is scattered mostly that way can be far off.", "Tunnelling between branches is in the conductivity, and is left out of the shares of the heat and of the medians.", "Hydrogen's zero-point motion is large, and its effect on the force constants is left out. In our test, r²SCAN gave LiH 1.5 times its measured conductivity, and NaH 3 times a pressed pellet's.", "An element's sites are numbered in the order in which the structure lists them.", "Wavevectors q are in the reciprocal axes of the conventional cell.", "The remaining notes are on the crystal's structure and ground state.", "The gap in r²SCAN is typically 20 to 30% too narrow, by our tests."], "caution": "Some of these results are doubtful; see the notes after them.", "values": {"conductivity_W_per_m_K": 1.0, "conductivity_by_axis_W_per_m_K": {"a": 1.1, "b": 1.3, "c": 0.74}, "principal_conductivities_W_per_m_K": [0.64, 1.1, 1.4], "isotopically_pure_conductivity_W_per_m_K": 1.0, "conductivity_in_100_nm_grains_W_per_m_K": 0.99, "conductivity_by_axis_within_one_100_nm_grain_W_per_m_K": {"a": 1.0, "b": 1.3, "c": 0.72}, "frequency_below_which_heat_is_carried_in_100_nm_grains_cm-1": {"50%": 45, "90%": 409}, "percent_of_heat_by_the_lowest_three_branches_in_100_nm_grains": 53, "lattice_thermal_diffusivity_mm2_per_s": 0.59, "isochoric_heat_capacity_MJ_per_m3_K": 1.72, "heat_carriers": {"median_free_path_nm": 2.8, "median_speed_km_per_s": 1.7, "median_lifetime_ps": 1.9, "percent_of_heat_capacity_that_carries_half_the_heat": 2.1}, "heat_carriers_along_the_best_direction": {"median_speed_km_per_s": 1.3, "median_lifetime_ps": 1.5, "percent_of_heat_capacity_that_carries_half_the_heat": 2.5}, "heat_carriers_along_the_worst_direction": {"median_speed_km_per_s": 1.1, "median_lifetime_ps": 2.0, "percent_of_heat_capacity_that_carries_half_the_heat": 0.94}, "frequency_below_which_heat_is_carried_cm-1": {"50%": 42, "90%": 400}, "percent_of_heat_by_frequency_cm-1": {"0 to 50": 56, "50 to 100": 14, "100 to 150": 4, "150 to 200": 4, "200 to 250": 3, "250 to 300": 4, "300 to 350": 4, "350 to 400": 2, "400 to 450": 4, "450 to 500": 4, "over 500": 2}, "percent_of_heat_by_branch": {"1": 19, "2": 19, "3": 18, "4": 3, "5": 1, "6": 1, "7 to 72": 39}, "modes_that_carry_the_most_heat": [{"branch": 3, "at": "q = (1/7, 0, 0)", "equivalent_wavevectors": 2, "frequency_cm-1": 36, "speed_km_per_s": 3.8, "lifetime_ps": 6.6, "percent_of_heat": 3.8}, {"branch": 2, "at": "q = (0, 1/7, 0)", "equivalent_wavevectors": 2, "frequency_cm-1": 18, "speed_km_per_s": 2.5, "lifetime_ps": 11, "percent_of_heat": 2.5}, {"branch": 3, "at": "q = (0, 1/7, 0)", "equivalent_wavevectors": 2, "frequency_cm-1": 25, "speed_km_per_s": 3.4, "lifetime_ps": 5.6, "percent_of_heat": 2.5}, {"branch": 1, "at": "q = (0, 0, 1/5)", "equivalent_wavevectors": 2, "frequency_cm-1": 17, "speed_km_per_s": 1.8, "lifetime_ps": 13, "percent_of_heat": 2.0}, {"branch": 3, "at": "q = (1/7, 0, 1/5)", "equivalent_wavevectors": 2, "frequency_cm-1": 33, "speed_km_per_s": 3.1, "lifetime_ps": 4.1, "percent_of_heat": 2.0}, {"branch": 2, "at": "q = (1/7, 1/7, 0)", "equivalent_wavevectors": 2, "frequency_cm-1": 19, "speed_km_per_s": 2.3, "lifetime_ps": 9.5, "percent_of_heat": 2.0}, {"branch": 1, "at": "q = (0, 1/7, 0)", "equivalent_wavevectors": 2, "frequency_cm-1": 14, "speed_km_per_s": 2.0, "lifetime_ps": 12, "percent_of_heat": 1.8}, {"branch": 3, "at": "q = (1/7, 1/7, 0)", "equivalent_wavevectors": 2, "frequency_cm-1": 29, "speed_km_per_s": 3.7, "lifetime_ps": 3.2, "percent_of_heat": 1.8}], "heat_capacity_weighted_anharmonic_linewidth_percent_of_frequency": 6.7, "that_linewidth_without_four_phonon_scattering_percent": 3.7, "cubic_forces_at_classical_thermal_displacements_percent_of_harmonic": 15, "four_phonon_percent_of_heat_carrying_phonons_scattering": 30, "tunnelling_percent_of_conductivity": 57}, "structure": {"cell": {"a": 7.286, "b": 7.375, "c": 7.625, "alpha": 89.74, "beta": 64.16, "gamma": 62.88}, "sites": [["Rb", "2i", 0.0365, 0.3159, 0.2742], ["H", "2i", 0.1001, 0.8056, 0.2789], ["H", "2i", 0.3427, 0.2298, 0.8391], ["H", "2i", 0.4518, 0.7066, 0.6674], ["P", "2i", 0.3337, 0.0333, 0.63], ["P", "2i", 0.4657, 0.5672, 0.1461], ["O", "2i", 0.1326, 0.205, 0.6125], ["O", "2i", 0.2566, 0.8011, 0.2109], ["O", "2i", 0.3159, 0.4305, 0.8844], ["O", "2i", 0.3261, 0.8268, 0.6334], ["O", "2i", 0.3502, 0.0856, 0.8185], ["O", "2i", 0.3835, 0.447, 0.2943]], "relaxed_in": "r²SCAN", "starting_structure": "a calculated one from the Materials Project"}, "ground_state": {"method": "r²SCAN", "program": "dft", "energy_above_hull_meV_per_atom": 42, "magnetic_order": "none"}, "notes_on_the_results": {"notes": ["The direction of the lowest principal value lies 5° from the normal to a and b.", "The conductivity would be 22% higher without four-phonon scattering, and unchanged in the relaxation-time approximation.", "Our own correction for the longest sound waves, which phono3py's mesh samples poorly, gives 6% of the conductivity.", "The grains' walls are taken to scatter every phonon. The conductivity in grains includes 0.59 W/(m K) of tunnelling, which was calculated again with the walls' scattering added to the modes' widths. The values by axis within one grain include tunnelling.", "Tunnelling isn't calculated again for the mean values without four-phonon scattering and with one isotope of each element, but is held at 0.58 W/(m K).", "By the fitted force constants, the lowest optical mode at Γ is 49 cm⁻¹, with 91% of its kinetic energy on Rb; and the lowest mode of the waves that double the cell, at q = (0, 0, 1/2), is 27 cm⁻¹, with 45% of its kinetic energy on Rb, 37% on O and 16% on P (11% on P1). Under 40 cm⁻¹ the fit can be off by tens of cm⁻¹, and can hide a weak instability. A mode can be low because its atoms are heavy, so these shares needn't show which atom is held most loosely.", "At 300 K its phonons are strongly damped. Heat then also shifts their frequencies, which is left out, and can change the value by a third or more.", "The widths and the four-phonon share may be too high, and the conductivity too low, since the crystal has stiff bonds, with phonons up to 2955 cm⁻¹, and where such bonds swing, as in a molecular ion, this method can overstate four-phonon scattering.", "A separate calculation of its harmonic spectrum, by frozen waves, found no imaginary mode at its own wavevectors."]}, "run_times": {"this_property": ["Drawing of randomly displaced supercells: 6 s on 4 vCPUs (AMD EPYC).", "r²SCAN single point, 146 runs: from 5 s (72 atoms, 4 k-points) to 30 s (120 atoms, 2×2×2 k-mesh) on 16 vCPUs (AMD EPYC), summing to 24 min.", "r²SCAN DFPT permittivity and Born charges with their ground state (24 atoms, 36 k-points, further k-points of its own for the field's response): 16 s on 16 vCPUs (AMD EPYC).", "phono3py and FourPhonon, phonon Boltzmann transport with three-phonon scattering and randomly sampled four-phonon processes, after a fit of force constants to given forces (24 atoms, 245 three-phonon q-points): 15 min on 16 vCPUs (AMD EPYC).", "Together these used 10 vCPU-hours."]}}